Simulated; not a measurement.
{"formula": "Dy2ZnS4", "space_group": "Pnma", "property": "point defect", "of": {"defect": "interstitial H"}, "method": {"name": "HSE06 supercell at one k-point, with the atoms held where r²SCAN left them after a search in PBEsol, and corrected for its size", "program": "VASP 6.6.1, with our DFT code for the band gap and the permittivities, and pydefect 0.10.1 for the correction", "known_error": "Hydrogen's levels were 0.09 eV from measured ones on average in eight semiconductors, though in wide gaps it came out deep where a shallow state is also seen."}, "notes": ["Charges from +1 to −1 were calculated, in a supercell of 56 atoms whose images lie 10.1 Å apart. There, at one mean-value k-point, away from Γ, VASP relaxed eleven defect structures with PBEsol, and then, with r²SCAN, the best at each charge that the defect held. A relaxation stops, often at its first step in the second functional, once it is predicted to gain under 4 meV more in the first or 8 meV in the second, and that gain is counted. One that runs out of steps may have up to 50 meV left. The size correction (after Kumagai and Oba) uses a static permittivity of 12.2 to 14.8 by axis.", "Only its likeliest places were calculated, so a lower one may have been missed. Only the nearest neighbours are listed, so longer bonds may be left out.", "The remaining notes are on the crystal's structure and ground state.", "Dy is calculated as trivalent, with its 4f electrons held in the core, so their moment and levels are left out. Its PAW file is pslibrary's, regenerated with an added f projector that was set by agreement with VASP.", "The gap in r²SCAN is usually too narrow, but the 4f levels that are left out, above all Pr's and Tb's, can really lie inside a wide gap, and make the real one narrower still."], "caution": "Some of these results are doubtful; see the notes after them.", "values": {"host_band_gap_eV": 3.32, "stable_charges": null, "transition_levels": [{"charges": "+1/-1", "above_valence_band_eV": null, "below_conduction_band_eV": null}]}, "structure": {"cell": {"a": 13.49, "b": 7.879, "c": 6.301}, "sites": [["Dy", "4a", 0, 0, 0], ["Dy", "4c", 0.2336, 0.25, 0.4939], ["Zn", "4c", 0.4081, 0.25, 0.911], ["S", "4c", 0.069, 0.25, 0.7419], ["S", "4c", 0.4098, 0.25, 0.2731], ["S", "8d", 0.1681, 0.5154, 0.2454]], "relaxed_in": "r²SCAN", "starting_structure": "a calculated one from the Materials Project"}, "ground_state": {"method": "r²SCAN", "program": "our DFT code", "energy_above_hull_meV_per_atom": 19, "magnetic_order_without_4f_moments": "none"}, "notes_on_the_results": {"notes": ["VASP then ran HSE06 on two of the defect's structures and on the perfect cell, with the atoms held. Those are the states that were stable in r²SCAN or might become so, and the hybrid hasn't tested any other charge. The valence-band top is the perfect cell's highest level, moved by r²SCAN's step from its k-point to the true top, and the gap of 3.3 eV is HSE06's by our DFT code. The 4f electrons of Dy are held in the core, so any band edge, level or trapping that they would bring is left out.", "As the Fermi level rises through the gap, the defect's charge seems to go from +1 to −1. (+1/−1) isn't settled: at a charge of 0, the search for a trapped electron found only one that has at most a quarter of its orbital on any one atom, and whose depth this method can't give. Whatever that state's energy, the charges +1 and −1 cross 2.06 eV above the valence-band top and 1.26 eV below the conduction-band bottom, so the donor level is at least that deep. The charge of −1 may not be stable at all, since the state at a charge of 0 may lie lower.", "Counting from the valence-band top, the study from r²SCAN's energies, in the same gap, has (+1/−1) unsettled at 1.99 eV.", "At a charge of +1, it has 1 S at 1.34 Å. At a charge of −1, it has 3 Dy at 2.24 to 2.32 Å and 3 S at 2.72 Å.", "HSE06 often makes so wide a gap too narrow, by a few tenths of an eV or, in the widest, by over 2 eV, so levels may lie further from one edge or both than is given, and one just inside the true gap may be missed.", "The remaining notes are on the crystal's structure and ground state.", "Learned potentials relaxed some other structures of this formula and put them higher, and DFT didn't calculate them, so one may still be lower."]}, "run_times": {"this_property": ["Our DFT code, r²SCAN single point (28 atoms, 18 k-points): 33 s on 4 vCPUs (Intel Xeon).", "Our DFT code, HSE06 single point (28 atoms, 18 k-points): 2.7 min on 32 vCPUs (Intel Xeon).", "Our DFT code, r²SCAN single point with band energies (28 atoms, 32 k-points, bands at 4 k-points): 10 s on 16 vCPUs (AMD EPYC).", "Our DFT code, r²SCAN DFPT Γ-point phonons, permittivity and Born charges with their ground state (28 atoms, 24 k-points, 192-point k-mesh for the field's response in a reduced basis): 13 min on 16 vCPUs (AMD EPYC).", "pydefect, finite-size charge corrections, 17 runs: 2 to 3 s each on 4 vCPUs (AMD EPYC), summing to 50 s.", "Its runs, timed or not, include those on the perfect crystal, and the semilocal search for the defect's structures."]}}